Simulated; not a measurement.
{"formula": "Y3Mg2TiS8", "space_group": "R-3m", "property": "phonon spectrum", "method": {"name": "harmonic phonons by finite displacements in r²SCAN", "program": "The DFT code for the forces and phonopy 4.13 for the interpolation, with our own scripts for the force constants and sums", "known_error": "In our tests of r²SCAN on magnetic insulators, mostly with a U, the highest optical frequency at Γ, without any longitudinal shift, was typically 1% from the measured one and at worst 35% (17 crystals), and the entropy, which lacks the spins' part, up to 22% too low (4)."}, "notes": ["The force constants are from frozen waves at 4 distinct wavevectors, on a superlattice that is at least 15 Å across.", "The LO–TO splitting is from Born charges and ε∞ found by perturbation theory with PBEsol+U, on the crystal as relaxed in PBEsol+U, with a U of 4 eV on Ti, so the longitudinal modes and the highest frequency are less sure than the rest.", "The optical frequencies at Γ are without the shift of the longitudinal modes.", "The sums over the modes are given whether or not the crystal survives to each temperature, and leave out anharmonicity, thermal expansion and the spins' part.", "An instability between the calculated wavevectors could be missed, as could a weak one to a uniform strain.", "The Debye temperature is that of a Debye spectrum with the same mean frequency, and can lie far from the usual one, which rests on the sound waves.", "The dispersion's lines are in the reciprocal axes of the conventional cell, and run from Γ up to the wave that doubles the primitive cell. A point with * is interpolated, which is least sure for the lowest branches, and can make a real mode imaginary. At ζ = 0 the longitudinal modes have their shift for that direction.", "Wavevectors q are in the reciprocal axes of the conventional cell.", "The remaining notes are on the crystal's structure and ground state.", "r²SCAN can choose the wrong magnetic order, or give one to a crystal that really has none."], "caution": "The crystal's structure or ground state is in some doubt; see the notes after the results.", "structure": {"cell": {"a": 7.798, "c": 18.72}, "sites": [["Y", "9d", 0.5, 0, 0.5], ["Mg", "6c", 0, 0, 0.3752], ["Ti", "3a", 0, 0, 0], ["S", "6c", 0, 0, 0.2456], ["S", "18h", 0.1555, 0.8445, 0.0785]], "relaxed_in": "r²SCAN", "starting_structure": "a calculated one from the Materials Project"}, "values": {"has_imaginary_modes": false, "highest_frequency_cm-1": 389, "optical_frequencies_at_gamma_cm-1": [66, 75, 75, 115, 115, 131, 131, 134, 170, 170, 188, 191, 191, 196, 203, 203, 208, 217, 217, 221, 221, 223, 230, 253, 253, 266, 266, 267, 267, 269, 274, 311, 312, 312, 312, 312, 324, 348, 360], "highest_longitudinal_frequency_at_gamma_cm-1": 389, "frequencies_at_zone_boundary_cm-1": {"q = (0, 0, 3/2)": [52, 52, 56, 96, 96, 97, 97, 116, 116, 124, 157, 159, 181, 181, 200, 206, 206, 213, 216, 216, 217, 217, 218, 218, 220, 232, 232, 252, 252, 252, 271, 271, 274, 275, 302, 302, 312, 312, 314, 336, 364, 385], "q = (1/2, 0, 1/2)": [53, 55, 73, 77, 78, 105, 118, 124, 132, 137, 142, 150, 181, 185, 194, 195, 197, 203, 206, 211, 213, 216, 225, 227, 238, 239, 239, 245, 262, 263, 264, 266, 269, 275, 308, 309, 313, 316, 338, 341, 362, 370], "q = (0, 1/2, 1)": [59, 73, 79, 82, 92, 106, 112, 120, 122, 137, 153, 154, 173, 190, 191, 192, 200, 210, 212, 212, 217, 222, 224, 224, 227, 227, 239, 239, 244, 247, 277, 281, 287, 289, 302, 310, 310, 315, 329, 332, 363, 364]}, "dispersion_cm-1": {"(ζ, 0, 0)": {"ζ = 0": [0, 0, 0, 66, 75, 75, 115, 115, 131, 131, 134, 170, 170, 188, 191, 191, 196, 203, 208, 211, 217, 217, 221, 223, 230, 251, 253, 258, 266, 266, 267, 269, 274, 278, 311, 312, 312, 312, 324, 348, 360, 368], "ζ = 3/4*": [47, 66, 71, 81, 84, 104, 106, 114, 125, 129, 144, 161, 179, 182, 201, 201, 206, 209, 212, 213, 214, 217, 221, 221, 223, 233, 241, 248, 254, 255, 268, 269, 276, 279, 305, 309, 311, 315, 326, 336, 360, 377], "ζ = 3/2": [59, 73, 79, 82, 92, 106, 112, 120, 122, 137, 153, 154, 173, 190, 191, 192, 200, 210, 212, 212, 217, 222, 224, 224, 227, 227, 239, 239, 244, 247, 277, 281, 287, 289, 302, 310, 310, 315, 329, 332, 363, 364]}, "(ζ, ζ, 0)": {"ζ = 0": [0, 0, 0, 66, 75, 75, 115, 115, 131, 131, 134, 170, 170, 188, 191, 191, 196, 203, 208, 211, 217, 217, 221, 223, 230, 251, 253, 258, 266, 266, 267, 269, 274, 278, 311, 312, 312, 312, 324, 348, 360, 368], "ζ = 1/3*": [64, 77, 78, 82, 83, 95, 117, 129, 130, 137, 144, 145, 172, 188, 196, 196, 201, 204, 205, 213, 214, 224, 226, 227, 228, 240, 240, 243, 246, 251, 270, 272, 277, 285, 307, 308, 313, 323, 328, 344, 357, 364], "ζ = 1/2": [59, 73, 79, 82, 92, 106, 112, 120, 122, 137, 153, 154, 173, 190, 191, 192, 200, 210, 212, 212, 217, 222, 224, 224, 227, 227, 239, 239, 244, 247, 277, 281, 287, 289, 302, 310, 310, 315, 329, 332, 363, 364]}, "(0, 0, ζ)": {"ζ = 0": [0, 0, 0, 66, 75, 75, 115, 115, 131, 131, 135, 170, 170, 191, 191, 196, 203, 203, 208, 217, 217, 221, 221, 223, 224, 246, 253, 253, 266, 266, 267, 267, 269, 276, 312, 312, 312, 312, 324, 325, 360, 389], "ζ = 3/4*": [31, 31, 62, 78, 82, 82, 114, 114, 120, 120, 145, 176, 176, 183, 194, 194, 208, 208, 210, 214, 217, 217, 221, 221, 222, 249, 251, 251, 252, 252, 265, 269, 269, 281, 308, 308, 312, 312, 318, 331, 362, 387], "ζ = 3/2": [52, 52, 56, 96, 96, 97, 97, 116, 116, 124, 157, 159, 181, 181, 200, 206, 206, 213, 216, 216, 217, 217, 218, 218, 220, 232, 232, 252, 252, 252, 271, 271, 274, 275, 302, 302, 312, 312, 314, 336, 364, 385]}}, "density_of_states": {"bin_width_cm-1": 20, "percent_of_modes": [0, 0, 2, 6, 4, 5, 6, 3, 3, 7, 13, 12, 8, 7, 2, 9, 4, 2, 3, 0]}, "mean_frequency_cm-1": 212, "mean_frequency_by_element_cm-1": {"Y": 148, "Mg": 237, "Ti": 187, "S": 233}, "debye_temperature_of_the_mean_frequency_K": 407, "widest_gap_cm-1": 13, "branch_groups": [{"branches": 34, "range_cm-1": [0, 289], "kinetic_energy_percent": {"S": 54, "Y": 25, "Mg": 12}}, {"branches": 8, "range_cm-1": [302, 389], "kinetic_energy_percent": {"S": 70, "Mg": 23}}], "zero_point_energy_meV_per_atom": 39.4, "vibrational_free_energy_meV_per_atom": {"50 K": 39, "100 K": 37, "200 K": 22, "298 K": -2, "600 K": -119, "1000 K": -333}, "vibrational_entropy_J_per_K_mol_atoms": {"50 K": 2.2, "100 K": 7.9, "200 K": 19.6, "298 K": 28.2, "600 K": 44.7, "1000 K": 57.3}, "isochoric_heat_capacity_J_per_K_mol_atoms": {"50 K": 4.6, "100 K": 12.6, "200 K": 20.3, "298 K": 22.6, "600 K": 24.3, "1000 K": 24.7}, "isochoric_specific_heat_at_298_K_J_per_g_K": 0.511, "mean_on_site_force_constant_N_per_m": {"Y": 148, "Mg": 89, "Ti": 113, "S": 113}, "rms_displacement_along_one_axis_at_298_K_Å": {"Y": 0.097, "Mg": 0.103, "Ti": 0.095, "S": 0.097}, "rms_displacement_along_one_axis_at_0_K_Å": {"Y": 0.042, "Mg": 0.059, "Ti": 0.048, "S": 0.052}, "rms_displacement_by_axis_at_298_K_Å": {"Y": {"c": 0.101, "perpendicular to c": 0.096}, "Mg": {"c": 0.098, "perpendicular to c": 0.106}, "Ti": {"c": 0.09, "perpendicular to c": 0.097}, "S": {"c": 0.093, "perpendicular to c": 0.099}}}, "ground_state": {"method": "r²SCAN", "program": "dft", "energy_above_hull_meV_per_atom": 47, "magnetic_order": "ferromagnetic", "kind_of_order_is_decided_in_this_method": false}, "notes_on_the_results": {"notes": ["The zone's boundary is listed only where a wave doubles the cell. The softest mode there has 63% of its kinetic energy on Y and 34% on S, and moves the atoms mostly perpendicular to c.", "The forces are those of its calculated ferromagnetic order at 0 K.", "The remaining notes are on the crystal's structure and ground state.", "The magnetic order is undecided, since the lowest states are too close to rank with confidence.", "The gap depends on the order: in r²SCAN and on the same k-points, another state, with opposed spins and no net moment, has a gap that is 0.11 eV wider.", "Without a U, the gap in r²SCAN of a compound with moments on an open d shell can be several times too narrow."]}, "run_times": {"this_property": ["r²SCAN single point, 48 runs (spin-polarised): from 15 s (14 atoms, 6×6×6 k-mesh) to 4.0 min (28 atoms, 108 k-points) on 16 vCPUs (AMD EPYC), summing to 1.7 h.", "PBEsol+U single point, 5 runs (14 atoms, spin-polarised): from 7 s (16 k-points, light settings) to 16 s (5×5×5 k-mesh) on 4 vCPUs (AMD EPYC), summing to 50 s.", "PBEsol+U search for the lowest filling of the orbitals, 2 runs (14 atoms, 2×2×2 k-mesh, spin-polarised, light settings): 4 to 29 s each on 4 vCPUs (AMD EPYC).", "PBEsol+U relaxation (14 atoms, 3×3×3 k-mesh, spin-polarised, 5 steps): 18 s on 4 vCPUs (AMD EPYC).", "PBEsol+U single point with band energies (14 atoms, 5×5×5 k-mesh, bands at 39 k-points, spin-polarised): 11 s on 16 vCPUs (AMD EPYC).", "PBEsol+U single point with band energies (14 atoms, 5×5×5 k-mesh, bands at 3 k-points, spin-polarised): 17 s on 4 vCPUs (AMD EPYC).", "PBEsol+U DFPT permittivity and Born charges with their ground state (14 atoms, 4×4×4 k-mesh, further k-points of its own for the field's response, spin-polarised): 2.3 min on 16 vCPUs (AMD EPYC).", "phonopy, phonon spectrum and thermal properties from given force constants (14 atoms): 3 s on 4 vCPUs (AMD EPYC).", "phonopy, phonon density of states from given force constants (14 atoms): 2 s on 4 vCPUs (AMD EPYC).", "phonopy, phonon dispersion from given force constants (14 atoms): 2 s on 4 vCPUs (AMD EPYC).", "Together these used 29 vCPU-hours."]}}